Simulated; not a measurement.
{"formula": "Mg2MnGaN4", "space_group": "Pmn2_1", "property": "Bader charges", "method": {"name": "r²SCAN, with Bader's analysis of the density", "program": "our DFT code", "known_error": "In our tests on over 100 crystals, our DFT code's and VASP's mean charges of an element differed by 0.01 e in the median, and by about 0.3 e at most, in perchlorates, where our DFT code's match a calculation with all the electrons."}, "notes": ["A Bader charge is not an oxidation state: in a salt it's usually smaller, and in an alloy it also counts how the atoms share the space.", "Our own script averages the atoms' charges, and gives any maximum of the density on a bond between two like atoms of a non-metal or metalloid to those atoms.", "The remaining notes are on the crystal's structure and ground state.", "r²SCAN can choose the wrong magnetic order, or give one to a crystal that really has none."], "caution": "The crystal's structure or ground state is in some doubt; see the notes after the results.", "structure": {"cell": {"a": 6.372, "b": 5.7, "c": 5.14}, "sites": [["Mg", "4b", 0.2486, 0.1726, 0], ["Mn", "2a", 0, 0.6675, 0.0063], ["Ga", "2a", 0, 0.3468, 0.5048], ["N", "2a", 0, 0.3778, 0.8832], ["N", "2a", 0, 0.6539, 0.3491], ["N", "4b", 0.2375, 0.8174, 0.9087]], "relaxed_in": "r²SCAN", "starting_structure": "a calculated one from the Alexandria database"}, "values": {"mean_charges_e": {"Mg": 1.7, "Mn": 1.66, "Ga": 1.63, "N": -1.67}, "mean_basin_volumes_Å3": {"Mg": 5.2, "Mn": 8.1, "Ga": 9.7, "N": 16.3}}, "ground_state": {"method": "r²SCAN", "program": "our DFT code", "energy_above_hull_meV_per_atom": 135, "magnetic_order": "ferromagnetic"}, "notes_on_the_results": {"notes": ["The remaining notes are on the crystal's structure and ground state.", "The gap depends on the magnetic order: on the k-points of the final runs in r²SCAN, an order with opposed spins at +1.1 meV per Mn has a gap about 0.7 eV wider than the given order's.", "Without a U, the gap in r²SCAN of a compound with moments on an open d shell can be several times too narrow."]}, "run_times": {"this_property": ["Our DFT code, r²SCAN single point with Bader charges (16 atoms, 240 k-points, spin-polarised): 31 s on 16 vCPUs (AMD EPYC)."]}}